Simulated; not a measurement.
{"formula": "BaPdTe", "space_group": "I4_1md", "property": "point defect", "of": {"defect": "Br on Te's site"}, "method": {"name": "HSE06 supercell at one k-point, with the atoms held where r²SCAN+rVV10 left them after a search in PBEsol, and corrected for its size", "program": "VASP 6.6.1, with our DFT code for the band gap and the permittivities, and pydefect 0.10.1 for the correction"}, "notes": ["Charges from +1 to −1 were calculated, in a supercell of 54 atoms whose images lie 12.8 Å apart. There, at one mean-value k-point, away from Γ, VASP relaxed ten defect structures with PBEsol, and then, with r²SCAN+rVV10, the best at each charge that the defect held. A relaxation stops, often at its first step in the second functional, once it is predicted to gain under 4 meV more in the first or 8 meV in the second, and that gain is counted. One that runs out of steps may have up to 50 meV left. The size correction (after Kumagai and Oba) uses a static permittivity of 16.5 to 17.1 by axis.", "Only the nearest neighbours are listed, so longer bonds may be left out.", "The remaining notes are on the crystal's structure and ground state.", "Without spin–orbit coupling, a narrow gap in r²SCAN+rVV10 of a compound of Sb, Te, Hg or Tl can be too wide as well as too narrow."], "caution": "Some of these results are doubtful; see the notes after them.", "values": {"host_band_gap_eV": 1.07, "stable_charges": [1, 0], "transition_levels": [{"charges": "+1/0", "above_valence_band_eV": null, "below_conduction_band_eV": null}]}, "structure": {"cell": {"a": 4.625, "c": 16.292}, "sites": [["Ba", "4a", 0, 0, 0], ["Pd", "4a", 0, 0, 0.4178], ["Te", "4a", 0, 0, 0.584]], "relaxed_in": "r²SCAN+rVV10", "starting_structure": "a calculated one from the Alexandria database"}, "ground_state": {"method": "r²SCAN+rVV10", "program": "our DFT code", "energy_above_hull_meV_per_atom": 60, "magnetic_order": "none"}, "notes_on_the_results": {"notes": ["VASP then ran HSE06 on two of the defect's structures and on the perfect cell, with the atoms held. Those are the states that were stable in r²SCAN or might become so, and the hybrid hasn't tested any other charge. The valence-band top is the perfect cell's highest level, moved by r²SCAN's step from its k-point to the true top, and the gap of 1.1 eV is HSE06's by our DFT code. These values leave out spin–orbit coupling, which hardly changes the ground state's gap.", "A carrier is widely spread in the hybrid. In so small a cell its exchange with itself and the size correction then make its level too deep, so that isn't settled.", "As the Fermi level rises through the gap, the defect's charge goes from +1 to 0. (+1/0) isn't settled, and came out 0.92 eV above the valence-band top and 0.15 eV below the conduction-band bottom. No negative state was found to be stable in the gap.", "Counting from the valence-band top, the study from r²SCAN+rVV10's energies, in the same gap, has (+1/0) shallow, under 0.01 eV from the conduction-band bottom by a hydrogen-like model.", "At a charge of +1, it has 3 Pd at 2.86 to 2.90 Å, where Te had 3 Pd at 2.69 Å. At a charge of 0, with one unpaired electron, it has 3 Pd at 2.86 to 2.91 Å, where Te had 3 Pd at 2.69 Å.", "At a charge of 0 a carrier has a wide orbital, which in so small a cell gains up to 0.08 eV too much by exchange with itself, so it may be bound that much less.", "At a charge of −1 the extra electrons spread widely from each of the search's usual starting structures that settled in PBEsol, whose conduction band lies too low. So four distorted starting structures were relaxed again at a k-point where that band lies 0.17 eV higher. None gave a settled structure with those electrons localised in the gap. A DX centre isn't ruled out.", "The remaining notes are on the crystal's structure and ground state.", "Another structure of this formula, one from Alexandria in space group P6_3/mmc, lies 11 meV per atom below the crystal."], "on_the_method": {"known_error": "Twenty donors' levels were 0.13 eV from measured ones on average, but the eight deeper than 0.1 eV were 0.3 off and the worst 1.2."}}, "run_times": {"this_property": ["Our DFT code, r²SCAN single point, 2 runs (6 atoms): 8 s (75 k-points) and 12 s (243 k-points) on 4 vCPUs (AMD EPYC).", "Our DFT code, r²SCAN single point with band energies, 3 runs (6 atoms, 147 k-points): from 10 s (bands at 9 k-points) to 23 s (bands at 87 k-points) on 4 vCPUs, summing to 43 s.", "Our DFT code, HSE06 single point with band energies (6 atoms, 147 k-points, bands at 5 k-points): 2.5 min on 16 vCPUs (AMD EPYC).", "Our DFT code, HSE06 single point (6 atoms, 147 k-points): 64 s on 16 vCPUs (Intel Xeon).", "Our DFT code, r²SCAN DFPT Γ-point phonons, permittivity and Born charges with their ground state (6 atoms, 243 k-points, further k-points of its own for the field's response): 82 s on 16 vCPUs (AMD EPYC).", "pydefect, finite-size charge corrections, 10 runs: 2 to 3 s each on 4 vCPUs, summing to 21 s.", "Its runs, timed or not, include those on the perfect crystal, and the semilocal search for the defect's structures."]}}